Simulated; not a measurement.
{"formula": "LaPd3S4", "space_group": "Pm-3n", "property": "surface energy and work function", "of": {"face": "(2 1 1)", "termination": "half a plane of S, with Pd at 0.69 Å beneath it as cut"}, "method": {"name": "r²SCAN on a slab", "program": "dft", "known_error": "In our r²SCAN tests, work functions were 0.2 eV too low on average and up to 0.7 (37 faces of 16 crystals), and five elements' mean surface energies within 21% of measurement; compounds' are untested."}, "notes": ["The surface stress is rough: in our test on one face of a metal, it went from 0.8 to 1.9 N/m with the mesh and the thickness.", "The cut leaves half of one plane on each side, and a face that ends in a whole plane can have very different values.", "The cut breaks 7.1 La–S (2.93 Å) and 7.1 Pd–S (2.39 Å) bonds per nm², for the two new faces together.", "The slab is bare and stoichiometric. A learned potential (PET-OMat) chose its cut and starting positions, from which r²SCAN relaxed it. A reconstruction may have been missed, and no other thickness was tried."], "structure": {"cell": {"a": 6.767}, "sites": [["La", "2a", 0, 0, 0], ["Pd", "6c", 0.25, 0, 0.5], ["S", "8e", 0.25, 0.25, 0.25]], "relaxed_in": "r²SCAN", "starting_structure": "a calculated one from the Materials Project", "slab": {"atoms": 64, "thickness_A": 11.1, "surface_cell": {"a": 9.57, "b": 11.72, "gamma": 90.0}}}, "values": {"surface_energy_J_per_m2": 0.81, "work_function_eV": 4.85, "tensile_surface_stress_averaged_over_directions_N_per_m": 0.9, "outer_atoms_move_out_from_slab_middle_A": {"S": -0.18}}, "ground_state": {"method": "r²SCAN", "program": "dft", "energy_above_hull_meV_per_atom": 0, "magnetic_order": "none"}, "run_times": {"this_property": ["The learned potential PET-OMat, first guess at the structure, which DFT may not use (16 atoms): 10 s on 4 vCPUs (AMD EPYC).", "The learned potential PET-OMat, screening and relaxations of candidate slabs, 3 runs (at most 112 atoms): from 2.0 min (1 face) to 3.4 min (7 faces) on 16 vCPUs (AMD EPYC), summing to 8.0 min.", "r²SCAN relaxation in a fixed cell, 5 runs (cell with vacuum): from 53 s (48 atoms, 24 k-points, 5 steps) to 2.0 min (48 atoms, 24 k-points, 7 steps) on 16 vCPUs (AMD EPYC), summing to 7.6 min.", "r²SCAN single point, 8 runs: from 22 s (16 atoms, 720 k-points) to 90 s (48 atoms, 48 k-points, cell with vacuum) on 16 vCPUs (AMD EPYC), summing to 8.1 min.", "Together these used 6.3 vCPU-hours.", "These runs were for 5 cuts of its faces together."]}}